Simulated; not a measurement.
{"formula": "Ti4P3", "space_group": "I-43d", "property": "electric field gradients and quadrupole couplings", "method": {"name": "r²SCAN", "program": "dft", "known_error": "In our tests on 74 crystals, 83 quadrupole couplings of various elements lay typically 10% from the measured ones, and within 25% four times in five, though small ones can be far off."}, "notes": ["The gradients are for atoms at rest. Vzz is the tensor's principal value of largest size. A coupling is the size of eQVzz/h, for the isotope's tabulated quadrupole moment Q (Stone, IAEA, INDC(NDS)-0833, 2021)."], "caution": "Some of these results are doubtful; see the notes after them.", "values": {"sites": {"Ti": {"Vzz_1e21_V_per_m2": 0.98, "asymmetry": 0.0, "Vzz_axis": "along ⟨111⟩", "isotope": "49Ti", "quadrupole_coupling_size_MHz": 5.84, "highest_NQR_line_MHz": 1.25}, "P": {"Vzz_1e21_V_per_m2": 3.72, "asymmetry": 0.0}}}, "structure": {"cell": {"a": 7.412}, "sites": [["Ti", "16c", 0.0686, 0.0686, 0.0686], ["P", "12a", 0.375, 0, 0.25]], "relaxed_in": "r²SCAN", "starting_structure": "a measured one from the Crystallography Open Database"}, "ground_state": {"method": "r²SCAN", "program": "dft", "energy_above_hull_meV_per_atom": 39, "magnetic_order": "none"}, "notes_on_the_results": {"notes": ["At P, a coarser mesh of k-points may change the gradient by up to a quarter, or by 0.04 × 10²¹ V/m² where it is small."]}, "run_times": {"this_property": ["r²SCAN single point with electric field gradients, 2 runs (14 atoms): 10 s (8×8×8 k-mesh) and 15 s (10×10×10 k-mesh) on 4 vCPUs (AMD EPYC)."]}}